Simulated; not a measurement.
{"formula": "P4S10", "space_group": "P-1", "property": "band gap", "method": {"name": "HSE06, without phonons or spin–orbit coupling, but for the values that name the coupling", "program": "dft"}, "notes": ["HSE06's band edges were sought on its k-mesh, at points where the ground state's bands lie at or near their edges, and where its own levels pointed to a narrower gap. So a place that symmetry doesn't fix is usually taken from those bands, and is only rough.", "Coordinates of k are in the reciprocal axes of the conventional cell."], "caution": "The crystal's structure or ground state is in some doubt; see the notes after the results.", "values": {"band_gap_eV": 3.35, "gap_type": "indirect, but nearly direct", "valence_top_at": "near k = (0.31, −0.63, 0.22)", "conduction_bottom_at": "near k = (0.14, −0.54, 0.44)", "least_direct_gap_eV": 3.38, "least_direct_gap_at": "near k = (0.15, −0.58, 0.41)", "band_gap_with_spin_orbit_eV": 3.35}, "structure": {"cell": {"a": 9.063, "b": 9.178, "c": 9.208, "alpha": 92.58, "beta": 101.38, "gamma": 109.86}, "sites": [["P", "2i", 0.0935, 0.3396, 0.2852], ["P", "2i", 0.1821, 0.8464, 0.0403], ["P", "2i", 0.256, 0.5835, 0.8134], ["P", "2i", 0.2691, 0.9386, 0.7013], ["S", "2i", 0.009, 0.4865, 0.7122], ["S", "2i", 0.0222, 0.8403, 0.5969], ["S", "2i", 0.0642, 0.2506, 0.0626], ["S", "2i", 0.208, 0.9288, 0.2425], ["S", "2i", 0.2868, 0.6739, 0.0365], ["S", "2i", 0.2955, 0.0279, 0.9232], ["S", "2i", 0.3189, 0.4298, 0.3747], ["S", "2i", 0.3442, 0.4219, 0.8073], ["S", "2i", 0.3736, 0.1069, 0.5987], ["S", "2i", 0.3728, 0.7651, 0.6975]], "relaxed_in": "r²SCAN+rVV10", "starting_structure": "a calculated one from the Materials Project"}, "ground_state": {"method": "r²SCAN+rVV10", "program": "dft", "energy_above_hull_meV_per_atom": 0, "band_gap_eV": 2.65, "magnetic_order": "none"}, "notes_on_the_results": {"notes": ["At their nearest, the two edges' k-points lie 0.18 Å⁻¹ apart.", "Spin–orbit coupling doesn't change the gap in r²SCAN on this structure, and so is taken not to change HSE06's.", "The remaining notes are on the crystal's structure and ground state.", "Learned potentials relaxed some other structures of this formula and put them higher, and DFT didn't calculate them, so one may still be lower."]}, "run_times": {"this_property": ["HSE06 single point with band energies (28 atoms, 18 k-points, bands at 5 k-points): 2.4 min on 32 vCPUs (AMD EPYC).", "r²SCAN single point, 2 runs (28 atoms): 8 s (18 k-points) and 22 s (60 k-points) on 16 vCPUs.", "r²SCAN single point with band energies, 3 runs (28 atoms, 18 k-points): from 22 s (bands at 45 k-points) to 38 s (bands at 77 k-points) on 16 vCPUs (Intel Xeon), summing to 96 s.", "r²SCAN+SOC single point with band energies (28 atoms, 18 k-points, with a search for the band edges): 61 min on 16 vCPUs (AMD EPYC).", "Together these used 18 vCPU-hours.", "Of these, the runs added for a study of the band edges with spin–orbit coupling used 17 vCPU-hours."]}}